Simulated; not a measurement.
{"formula": "C7H7ClCoN2O4", "space_group": "C2/c", "property": "relaxed structure and formation energy", "method": {"name": "r²SCAN+rVV10", "program": "dft", "known_error": "On molecular and organic crystals with hydrogen in our tests, none with a Hubbard U, it put 14 formation energies 0.1 eV per atom below their measured enthalpies, and made volumes 5% too small, on average. Its competing phases and elements may have used one too. Put on one zero, their energies agreed within 0.13 meV per atom in nine of ten, but about one magnetic run in fifty ended in another state."}, "notes": ["The hull is built from a list of measured and predicted phases of these elements, in the same method. Most of those were relaxed by a learned potential and then loosely by DFT, which in a few left the potential's cell as it was.", "In our tests the cohesive energies of 22 transition metals missed by 0.4 eV per atom on average, and a compound carries its elements' errors in proportion.", "The formation energy leaves out zero-point energy, which matters with so much hydrogen.", "An organic compound can lie far above the hull and still keep, since its bonds change only over high barriers.", "The groups are judged by their atoms' distances, and leave out bonds to metals.", "A label such as C1 counts that element's sites, in the structure's order.", "Our list of phases has no other structure of this formula, so none was compared.", "Without a U, the gap in r²SCAN+rVV10 of a compound with moments on an open d shell can be several times too narrow.", "r²SCAN+rVV10 can choose the wrong magnetic order, or give one to a crystal that really has none."], "caution": "Some of these results are doubtful; see the notes after them.", "structure": {"cell": {"a": 7.548, "b": 16.246, "c": 7.995, "beta": 115.07}, "sites": [["Co", "4a", 0, 0, 0], ["C", "4e", 0, 0.3761, 0.25], ["C", "8f", 0.0098, 0.2468, 0.3387], ["C", "8f", 0.0475, 0.3576, 0.5707], ["C", "8f", 0.2256, 0.4146, 0.6538], ["O", "8f", 0.1779, 0.0741, 0.4377], ["O", "8f", 0.2444, 0.057, 0.1901], ["N", "8f", 0.0156, 0.328, 0.39], ["H", "4e", 0, 0.4424, 0.25], ["H", "8f", 0.0212, 0.1972, 0.4324], ["H", "8f", 0.0827, 0.3897, 0.9353], ["H", "8f", 0.073, 0.304, 0.6599], ["Cl", "4e", 0, 0.8983, 0.25]], "relaxed_in": "r²SCAN+rVV10", "before_relaxation": {"source": "a measured one from the Crystallography Open Database", "space_group": "C2/c", "cell": {"a": 7.71, "b": 16.322, "c": 8.074, "beta": 114.85}, "sites": [["Co", "4a", 0, 0, 0], ["C", "4e", 0, 0.3777, 0.25], ["C", "8f", 0.0103, 0.2501, 0.3376], ["C", "8f", 0.0494, 0.3606, 0.5702], ["C", "8f", 0.2269, 0.4153, 0.652], ["O", "8f", 0.182, 0.0732, 0.4417], ["O", "8f", 0.2393, 0.058, 0.1917], ["N", "8f", 0.0168, 0.3304, 0.3891], ["H", "4e", 0, 0.4347, 0.25], ["H", "8f", 0.0184, 0.2043, 0.4092], ["H", "8f", 0.0615, 0.3914, 0.9382], ["H", "8f", 0.0649, 0.3143, 0.6507], ["Cl", "4e", 0, 0.8968, 0.25]]}}, "values": {"formation_energy_eV_per_atom": -0.493, "energy_above_hull_meV_per_atom": 206, "cohesive_energy_eV_per_atom": 4.93, "band_gap_eV": 1.65, "gap_is_direct": true, "least_direct_gap_eV": 1.65, "density_g_per_cm3": 2.08, "volume_Å3_per_atom": 10.09, "magnetic_order": "ferromagnetic", "kind_of_order_is_decided_in_this_method": false, "net_moment_μB_per_formula_unit": 3.0, "covalent_groups_of_non_metals_per_formula_unit": {"C7H7N2O4": 1}, "dimensions_of_bonding": 2, "is_polar": false, "nearest_neighbours_Å": {"C–H": 1.08, "C–O": 1.25, "C–N": 1.33, "Co–O": 2.02, "Co–Cl": 2.59}, "neighbours": {"Co": "4 O (2 at 2.02 and 2 at 2.05 Å) and 2 Cl at 2.59 Å [CoO₄Cl₂ octahedron]", "C1": "1 H at 1.08 Å and 2 N at 1.33 Å (N–C–N 108°)", "C2": "1 H at 1.08 Å, 1 C at 1.36 Å and 1 N at 1.38 Å (C–C–N 107°)", "C3": "2 H at 1.09 Å (108° apart), 1 N at 1.44 Å and 1 C at 1.53 Å (N–C–C 112°)", "C4": "2 O at 1.25 and 1.26 Å (129° apart) and 1 C at 1.53 Å", "O1 and O2": "1 C at 1.25 to 1.26 Å and 1 Co at 2.02 to 2.05 Å (C–O–Co 129 to 148°)", "N": "3 C (1 at 1.33, 1 at 1.38 and 1 at 1.44 Å)", "H1, H2, H3 and H4": "1 C at 1.08 to 1.09 Å", "Cl": "2 Co at 2.59 Å (101° apart)"}, "shortest_distances_of_other_pairs_Å": {"Co–Co": 4.0}, "lowest_mixture_of_other_formulas": [{"formula": "NH4Cl", "space_group": "P-43m", "share_of_atoms": 0.273, "formation_energy_eV_per_atom": -0.706, "structure_is_from": "the Materials Project"}, {"formula": "NH4CH2O2N", "space_group": "Ibam", "share_of_atoms": 0.25, "formation_energy_eV_per_atom": -0.731, "structure_is_from": "the Materials Project"}, {"formula": "C", "share_of_atoms": 0.25}, {"formula": "CoCO3", "space_group": "R-3c", "share_of_atoms": 0.227, "formation_energy_eV_per_atom": -1.426, "structure_is_from": "the Materials Project"}], "energy_above_that_mixture_meV_per_atom": 206}, "measured": ["Measured at 295 K: a = 7.710 Å, b = 16.322 Å, c = 8.074 Å and β = 114.85° (Zhang et al., Acta Crystallographica E, 2006; COD 2211460). The relaxed volume is 3.7% smaller. In the measured cell, the relaxed fractional coordinates put every atom but H within 0.06 Å of its measured place, and every H within 0.22 Å. A measured place of H is often rough, above all where it was found with X-rays, which hardly see H and put it too near the atom that it is bonded to.", "Measured: volume 10.48 Å³/atom (295 K, diffraction)."], "notes_on_the_results": {"notes": ["DFT reaches this structure both by itself and after a learned potential has taken the relaxation's first steps. No distortion of lower symmetry was looked for, except any that an order of spins or orbitals brings, so the crystal may be unstable against one.", "The lowest orders that were compared lie within 1 meV per magnetic atom of each other, so in this method the crystal would order only below about 10 K, if at all, unless other pairs of spins couple more strongly.", "Through its 4 O and 2 Cl, Co shares corners with 2 Co (Co–Cl–Co 101°). That count leaves out C and N.", "The strongest bonds, judged by their lengths, form layers, and the shortest contact between those is O–H at 2.31 Å. Between atoms other than H it is C–O at 3.04 Å.", "The formation energy is relative to ferromagnetic fcc Co (lower in r²SCAN+rVV10 than its usual form), graphite, O₂ molecules, N₂ molecules, H₂ molecules and Cl₂ molecules.", "The magnetic order is undecided, since the lowest states are too close to rank with confidence.", "The band gap is direct, at Γ. Both edges of the gap belong to the minority spin. The conduction bands are as low at the zone-boundary point k = (0, 1, 0), to within 0.01 eV. Here k is in the reciprocal axes of the conventional cell."]}, "run_times": {"relaxation_and_ground_state": ["The learned potential PET-OMat, first guess at the structure, which DFT may not use (44 atoms): 15 s on 4 vCPUs (AMD EPYC).", "r²SCAN+rVV10 single point, 13 runs: from 9 s (44 atoms, 24 k-points, spin-polarised, light settings) to 24 s (88 atoms, 12 k-points, spin-polarised, light settings) on 16 vCPUs (AMD EPYC), summing to 3.3 min.", "r²SCAN+rVV10 relaxation, 6 runs (spin-polarised): from 13 s (44 atoms, 3×3×3 k-mesh, 2 steps) to 91 s (88 atoms, 72 k-points, 2 steps) on 16 vCPUs (AMD EPYC), summing to 4.3 min.", "r²SCAN+rVV10 single point with band energies, 2 runs (44 atoms, 144 k-points, spin-polarised): 46 s (bands at 10 k-points) and 56 s (bands at 66 k-points) on 16 vCPUs (AMD EPYC).", "Together these used 2.5 vCPU-hours."]}}